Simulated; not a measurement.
{"formula": "MoRu", "space_group": "Cmmm", "property": "electric field gradients and quadrupole couplings", "method": {"name": "r²SCAN", "program": "dft", "known_error": "In our tests on 74 crystals, 83 quadrupole couplings of various elements lay typically 10% from the measured ones, and within 25% four times in five, though small ones can be far off."}, "notes": ["The gradients are for atoms at rest. Vzz is the tensor's principal value of largest size. A coupling is the size of eQVzz/h, for the isotope's tabulated quadrupole moment Q (Stone, IAEA, INDC(NDS)-0833, 2021)."], "caution": "Some of these results are doubtful; see the notes after them.", "structure": {"cell": {"a": 6.055, "b": 6.733, "c": 2.869}, "sites": [["Mo", "4g", 0.2062, 0, 0], ["Ru", "4j", 0, 0.2855, 0.5]], "relaxed_in": "r²SCAN", "starting_structure": "a calculated one from the Alexandria database"}, "values": {"sites": {"Mo": {"Vzz_1e21_V_per_m2": 2.42, "asymmetry": 0.97, "isotope": "95Mo", "quadrupole_coupling_size_MHz": 1.29, "highest_NQR_line_MHz": 0.341}, "Ru": {"Vzz_1e21_V_per_m2": 3.1, "asymmetry": 0.49, "isotope": "101Ru", "quadrupole_coupling_size_MHz": 34.4, "highest_NQR_line_MHz": 9.9}}}, "ground_state": {"method": "r²SCAN", "program": "dft", "energy_above_hull_meV_per_atom": 47, "magnetic_order": "none"}, "notes_on_the_results": {"notes": ["By Löwdin's projections, Mo's d orbitals hold 5.18 electrons, and dxy + dx²−y² − (dxz + dyz)/2 − dz² is +0.12, with z along the axis of Vzz. These counts move charge from anions to cations, so they compare only between sites with like neighbours, and to about 0.03 electron. A positive imbalance makes Vzz more positive, but uneven p orbitals, which aren't counted, often outweigh it.", "At Ru, a coarser mesh of k-points may change the gradient by up to a quarter, or by 0.04 × 10²¹ V/m² where it is small.", "Where the asymmetry is near 1, Vzz's sign and axis say little."]}, "run_times": {"this_property": ["r²SCAN single point with electric field gradients, 2 runs (4 atoms): 14 s (6,804 k-points) and 19 s (17,328 k-points) on 16 vCPUs (AMD EPYC).", "r²SCAN single point (4 atoms, 3,630 k-points): 29 s on 4 vCPUs (AMD EPYC).", "Together these used 11 vCPU-minutes."]}}